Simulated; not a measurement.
{"formula": "La11Co4In9", "space_group": "P2/m", "property": "magnetic ground state among collinear orders", "method": {"name": "r²SCAN", "program": "dft", "known_error": "On metals of V to Ni other than oxides and halides in our tests, it told rightly whether a magnet has a net moment or is an antiferromagnet in 82 of 96, made strong magnets' net moments 14% too large on average, and gave moments to 13 of 22 that have no magnetic order. Its competing phases and elements may have used any of our builds. Put on one zero, their energies agreed within 0.13 meV per atom in nine of ten, but about one magnetic run in fifty ended in another state."}, "notes": ["The moments are spins alone, and a site's is that within a sphere whose radius is about 0.4 of its atom's shortest bond.", "A label such as La4 counts that element's sites, in the structure's order.", "The polarisation is averaged over about 0.1 eV.", "Moments that are too large can reverse the polarisation's sign, as they do in iron.", "r²SCAN puts the magnetic metals Cr, Fe and Co too low in energy beside many of their compounds, so one that has been made can seem unstable, most of all where that element is among its competing phases.", "In our tests r²SCAN made most magnetic metals' net moments too large, a few by over half. A weak moment can be several times too large, and even a large one may not be real."], "caution": "Some of these results are doubtful; see the notes after them.", "structure": {"cell": {"a": 13.534, "b": 3.862, "c": 13.662, "beta": 112.36}, "sites": [["La", "1a", 0, 0, 0], ["La", "2m", 0.0781, 0, 0.4172], ["La", "2m", 0.16, 0, 0.8376], ["La", "2m", 0.3161, 0, 0.3092], ["La", "2m", 0.3787, 0, 0.6304], ["La", "2m", 0.4171, 0, 0.0722], ["Co", "2n", 0.2542, 0.5, 0.4505], ["Co", "2n", 0.4433, 0.5, 0.235], ["In", "1h", 0.5, 0.5, 0.5], ["In", "2n", 0.0836, 0.5, 0.2209], ["In", "2n", 0.1648, 0.5, 0.6327], ["In", "2n", 0.2214, 0.5, 0.0834], ["In", "2n", 0.3653, 0.5, 0.833]], "relaxed_in": "r²SCAN", "starting_structure": "a calculated one from the Alexandria database"}, "values": {"magnetic_order": "ferrimagnetic", "kind_of_order_is_decided_in_this_method": true, "net_moment_μB_per_formula_unit": 1.21, "magnetisation_T": 0.021, "site_moments_μB": {"La4": 0.07, "La3": -0.05, "La5": 0.04, "La6": 0.12, "La2": -0.12, "Co2": -1.32, "Co1": 1.67}, "spin_polarisation_at_fermi_level_percent": 9, "list_of_orders": [{"order": "spins opposed in none of the Co–Co pairs at 3.85 Å, none at 4.47 Å, all at 4.73 Å and all at 7.41 Å", "energy_meV_per_magnetic_atom": -5.6}, {"order": "spins opposed in none of the Co–Co pairs at 3.85 Å, none at 4.47 Å, all at 4.73 Å and none at 7.41 Å", "energy_meV_per_magnetic_atom": -3.7}, {"order": "spins opposed in none of the Co–Co pairs at 3.85 Å, none at 4.47 Å, none at 4.73 Å and all at 7.41 Å", "energy_meV_per_magnetic_atom": -2.7}, {"order": "the ground state's order (spins opposed in none of the Co–Co pairs at 3.85 Å, all at 4.47 Å, all at 4.73 Å and none at 7.41 Å)", "energy_meV_per_magnetic_atom": -2.3}, {"order": "parallel spins", "energy_meV_per_magnetic_atom": 0}, {"order": "spins opposed in all of the Co–Co pairs at 3.85 Å, all at 4.47 Å, all at 4.73 Å and none at 7.41 Å", "energy_meV_per_magnetic_atom": 54}]}, "ground_state": {"method": "r²SCAN", "program": "dft", "energy_above_hull_meV_per_atom": 55}, "notes_on_the_results": {"notes": ["By their coarse meshes of k-points, the list's energies can be several meV off.", "The crystal's relaxation began in space group Cmmm with 24 atoms in the primitive cell, and didn't keep that symmetry.", "Spins are parallel out to 3.86 Å, and opposed in all of the Co1–Co2 pairs at 4.58 Å and in all at 4.67 Å.", "This is the lowest state found from 19 collinear starts. The list's distances and energies, per Co, are from rougher runs with fewer k-points, on the structure relaxed from parallel spins. With the two compared states relaxed and with the full k-points, this state lies 18.4 meV per Co below parallel spins. The order that is lowest in the list ends 11.1 meV per Co above this one. The list leaves out further states, from −2.2 up.", "This order ends lower than in the list, after a relaxation that shifts atoms by up to 0.14 Å."]}}